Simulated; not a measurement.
{"formula": "DyAl3Cl12", "space_group": "P3_112", "property": "point defect", "of": {"defect": "Zr on Dy's site"}, "method": {"name": "HSE06 supercell at one k-point, with the atoms held where r²SCAN+rVV10 left them after a search in PBEsol, and corrected for its size", "program": "VASP 6.6.1, with our DFT code for the band gap and the permittivities, and pydefect 0.10.1 for the correction"}, "notes": ["Where Zr has a partly filled d or f shell, its levels are less sure, since its structures and spins come from semilocal functionals, and a hybrid too can misplace such a shell.", "Each charge's spin was chosen at a k-point that splits degenerate levels, and in PBEsol unless another came close there, so a higher one may be the true one. Only the nearest neighbours are listed, so longer bonds may be left out.", "The remaining notes are on the crystal's structure and ground state.", "Dy is calculated as trivalent, with its 4f electrons held in the core, so their moment and levels are left out. Its PAW file is pslibrary's, regenerated with an added f projector that was set by agreement with VASP.", "The gap in r²SCAN+rVV10 is usually too narrow, but the 4f levels that are left out, above all Pr's and Tb's, can really lie inside a wide gap, and make the real one narrower still."], "caution": "Some of these results are doubtful; see the notes after them.", "structure": {"cell": {"a": 10.331, "c": 15.305}, "sites": [["Dy", "3a", 0.1689, 0.8311, "1/3"], ["Al", "3b", 0.9286, 0.0714, "5/6"], ["Al", "6c", 0.0305, 0.4434, 0.2653], ["Cl", "6c", 0.0092, 0.1754, 0.5147], ["Cl", "6c", 0.0208, 0.4775, 0.6087], ["Cl", "6c", 0.1589, 0.3401, 0.2846], ["Cl", "6c", 0.1616, 0.5028, 0.8041], ["Cl", "6c", 0.2796, 0.1297, 0.3849], ["Cl", "6c", 0.5007, 0.1808, 0.8753]], "relaxed_in": "r²SCAN+rVV10", "starting_structure": "a measured one from the Crystallography Open Database"}, "values": {"host_band_gap_eV": 5.7, "stable_charges": [1, 0, -1], "transition_levels": [{"charges": "+1/0", "above_valence_band_eV": 2.48, "below_conduction_band_eV": 3.22}, {"charges": "0/-1", "above_valence_band_eV": 4.9, "below_conduction_band_eV": 0.8}]}, "ground_state": {"method": "r²SCAN+rVV10", "program": "our DFT code", "energy_above_hull_meV_per_atom": 39, "magnetic_order_without_4f_moments": "none"}, "notes_on_the_results": {"notes": ["Charges from +1 to −1 were calculated, in a supercell of 48 atoms whose images lie 10.3 Å apart. There, at one mean-value k-point, away from Γ, VASP relaxed twelve defect structures with PBEsol, and then, with r²SCAN+rVV10, the best at each charge that the defect held. A relaxation stops, often at its first step in the second functional, once it is predicted to gain under 4 meV more in the first or 8 meV in the second, and that gain is counted. One that runs out of steps may have up to 50 meV left. The size correction (after Kumagai and Oba) uses a static permittivity taken as 3.9. In our DFT code's perturbation theory with r²SCAN a polar vibration is too near zero in frequency to fix the permittivity, and that vibration is taken as real and very soft.", "VASP then ran HSE06 on three of the defect's structures and on the perfect cell, with the atoms held. Those are the states that were stable in r²SCAN or might become so, with any other spin that lay lowest in PBEsol but that neither of the two could hold, and the hybrid hasn't tested any other charge. The valence-band top is the perfect cell's highest level, moved by r²SCAN's step from its k-point to the true top, and the gap of 5.7 eV is HSE06's by our DFT code. The 4f electrons of Dy are held in the core, so any band edge, level or trapping that they would bring is left out.", "As the Fermi level rises through the gap, the defect's charge goes from +1 to 0, then −1. (+1/0) lies 2.48 eV above the valence-band top and 3.22 eV below the conduction-band bottom. (0/−1) lies 4.90 eV above the valence-band top and 0.80 eV below the conduction-band bottom.", "Counting from the valence-band top, the study from r²SCAN+rVV10's energies, in the same gap, has (+1/0) at 2.56 eV; (0/−1) at 4.86 eV.", "At a charge of +1, it has 8 Cl at 2.60 to 2.74 Å, where Dy had 8 Cl at 2.72 to 2.86 Å. At a charge of 0, with one unpaired electron and 99% of the atoms' spin on one Zr, it has 8 Cl at 2.65 to 2.77 Å, where Dy had 8 Cl at 2.72 to 2.86 Å. At a charge of −1, with two unpaired electrons and 97% of the atoms' spin on one Zr, it has 7 Cl at 2.68 to 2.80 Å, where Dy had 8 Cl at 2.72 to 2.86 Å (of which 1 Cl is now 3.93 Å away), and lies 0.4 Å off the site.", "HSE06 often makes so wide a gap too narrow, by a few tenths of an eV or, in the widest, by over 2 eV, so levels may lie further from one edge or both than is given, and one just inside the true gap may be missed.", "The remaining notes are on the crystal's structure and ground state.", "Its volume ends 5% smaller than in the measured structure from which it began. The calculation leaves out thermal and zero-point expansion."], "on_the_method": {"known_error": "Twenty donors' levels were 0.13 eV from measured ones on average, but the eight deeper than 0.1 eV were 0.3 off and the worst 1.2."}}, "run_times": {"this_property": ["Our DFT code, r²SCAN single point (48 atoms, 12 k-points): 48 s on 4 vCPUs (AMD EPYC).", "Our DFT code, r²SCAN single point (48 atoms, 48 k-points): 26 s on 16 vCPUs (AMD EPYC).", "Our DFT code, r²SCAN single point with band energies, 3 runs (48 atoms): from 18 s (12 k-points, bands at 3 k-points) to 33 s (12 k-points, bands at 18 k-points) on 16 vCPUs (AMD EPYC), summing to 70 s.", "Our DFT code, HSE06 single point (48 atoms, 3 k-points): 2.0 min on 32 vCPUs (AMD EPYC).", "Our DFT code, r²SCAN DFPT Γ-point phonons, permittivity and Born charges with their ground state (48 atoms, 12 k-points): 90 min on 16 vCPUs (AMD EPYC).", "pydefect, finite-size charge corrections, 13 runs: 2 to 4 s each on 4 vCPUs, summing to 31 s.", "Its runs, timed or not, include those on the perfect crystal, and the semilocal search for the defect's structures."]}}